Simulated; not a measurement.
{"formula": "K3SbS3", "space_group": "P2_13", "property": "effective masses", "method": {"name": "r²SCAN+rVV10 without spin–orbit coupling or phonons, as the bare bands' conductivity masses, averaged over each edge's carriers at 300 K", "program": "The DFT code and BoltzTraP2 26.3.1", "known_error": "We have no test on bands as narrow as its holes', whose masses depend strongly on the functional, and whose real carriers often hop as small polarons, while in our tests the electrons' masses of 12 semiconductors were 8% off HSE06's."}, "notes": ["The distance to the next band is the least at one k-point, among the states within 0.1 eV of the edge.", "Spin–orbit coupling on its heavy atoms can change the masses markedly.", "Coordinates of k are in the reciprocal axes of the conventional cell.", "The remaining notes are on the crystal's structure and ground state.", "The gap in r²SCAN+rVV10 is typically 20 to 30% too narrow, by our tests."], "values": {"electron_mass_mₑ": 1.7, "electron_density_of_states_mass_mₑ": 4.6, "effective_density_of_conduction_states_at_300_K_per_cm3": 2.5e+20, "conduction_bottom_at": "near k = (0.48, 0.48, 0.48)", "distance_to_the_next_conduction_band_eV": 0.0, "hole_mass_mₑ": 11, "hole_density_of_states_mass_mₑ": 17, "effective_density_of_valence_states_at_300_K_per_cm3": 1.8e+21, "valence_top_at": "near k = (0.4, 0, 0)", "distance_to_the_next_valence_band_eV": 0.0}, "structure": {"cell": {"a": 9.386}, "sites": [["K", "4a", 0.0611, 0.0611, 0.0611], ["K", "4a", 0.5669, 0.5669, 0.5669], ["K", "4a", 0.8226, 0.8226, 0.8226], ["Sb", "4a", 0.2805, 0.2805, 0.2805], ["S", "12b", 0.0321, 0.2537, 0.3511]], "relaxed_in": "r²SCAN+rVV10", "starting_structure": "a calculated one from the Materials Project"}, "ground_state": {"method": "r²SCAN+rVV10", "program": "dft", "energy_above_hull_meV_per_atom": 0, "magnetic_order": "none"}, "notes_on_the_results": {"notes": ["Two bands meet at the conduction bottom, to within 5 meV."]}, "run_times": {"this_property": ["r²SCAN+rVV10 single point with band energies, 6 runs (28 atoms, 3×3×3 k-mesh): from 11 s (bands at 2 k-points) to 3.0 min (bands at 320 k-points) on 16 vCPUs (AMD EPYC), summing to 8.9 min.", "BoltzTraP2, band interpolation and Boltzmann transport (28 atoms, 15 bands, 273 irreducible k-points): 4 s on 4 vCPUs (AMD EPYC).", "Together these used 2.4 vCPU-hours."]}}